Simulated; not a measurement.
{"formula": "TiF3", "space_group": "Cmmm", "property": "Bader charges", "method": {"name": "r²SCAN+U (U = 1.4 eV on Ti), with Bader's analysis of the density", "program": "our DFT code", "known_error": "In our tests on over 100 crystals, our DFT code's and VASP's mean charges of an element differed by 0.01 e in the median, and by about 0.3 e at most, in perchlorates, where our DFT code's match a calculation with all the electrons."}, "notes": ["A Bader charge is not an oxidation state: in a salt it's usually smaller, and in an alloy it also counts how the atoms share the space.", "Our own script averages the atoms' charges, and gives any maximum of the density on a bond between two like atoms of a non-metal or metalloid to those atoms.", "The remaining notes are on the crystal's structure and ground state.", "In our tests on five chlorides and bromides, the gap in r²SCAN with a U was up to 1.5 eV too narrow. We have tested no fluoride, whose gap may be several eV too narrow.", "r²SCAN+U can choose the wrong magnetic order, or give one to a crystal that really has none.", "A U can give moments to a compound with one d electron that really has none, as it does the metal SrVO₃, and VO₂, whose ions really pair.", "With a U, an order of the d orbitals can distort a crystal far more than it really does."], "values": {"mean_charges_e": {"Ti": 2.26, "F": -0.75}, "mean_basin_volumes_Å3": {"Ti": 8.0, "F": 15.9}}, "structure": {"cell": {"a": 5.422, "b": 5.707, "c": 3.971}, "sites": [["Ti", "2a", 0, 0, 0], ["F", "2d", 0, 0, 0.5], ["F", "4e", 0.25, 0.25, 0]], "relaxed_in": "r²SCAN+U (U = 1.4 eV on Ti)", "starting_structure": "a calculated one from the Materials Project"}, "ground_state": {"method": "r²SCAN+U", "program": "our DFT code", "energy_above_hull_meV_per_atom": 19, "magnetic_order": "antiferromagnetic"}, "notes_on_the_results": {"notes": ["The basins leave out 9% of the cell, where the density is under 0.001 electrons per bohr³.", "The remaining notes are on the crystal's structure and ground state.", "The crystal's relaxation began in space group Pm-3m with 4 atoms in the primitive cell, and didn't keep that symmetry.", "The crystal lies 19 meV per atom above another structure of this formula, one from the Materials Project in space group C2/c."]}, "run_times": {"this_property": ["Our DFT code, r²SCAN+U single point with Bader charges (8 atoms, 300 k-points, spin-polarised): 24 s on 4 vCPUs (AMD EPYC)."]}}